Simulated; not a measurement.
{"formula": "TiNi3", "space_group": "P6_3/mmc", "property": "relaxed structure and formation energy", "method": {"name": "r²SCAN", "program": "dft", "known_error": "On alloys and other crystals with few anions or none in our tests, it missed measured formation enthalpies by 0.05 eV per atom and volumes by 1.5% on average."}, "notes": ["A learned potential took the relaxation's first steps, and DFT finished it. No distortion of lower symmetry was looked for, except any that an order of spins or orbitals brings, so the crystal may be unstable against one.", "The hull is built from a list of measured and predicted phases of these elements, in the same method. Most of those were relaxed by a learned potential and then loosely by DFT, which in a few left the potential's cell as it was.", "In our tests the cohesive energies of 22 transition metals missed by 0.4 eV per atom on average, and a compound carries its elements' errors in proportion.", "The states at the Fermi level are averaged over about 0.1 eV.", "A label such as Ti1 counts that element's sites, in the structure's order.", "The formation energy is relative to ω-Ti (lower in r²SCAN than its usual form) and ferromagnetic fcc Ni.", "The relaxed crystal is itself among the listed phases, one from the Materials Project."], "caution": "Some of these results are doubtful; see the notes after them.", "values": {"formation_energy_eV_per_atom": -0.465, "energy_above_hull_meV_per_atom": 0, "cohesive_energy_eV_per_atom": 5.13, "band_gap_eV": 0.0, "states_at_fermi_level_per_eV_per_atom": 0.17, "unenhanced_sommerfeld_coefficient_mJ_per_K2_per_mol_of_atoms": 0.4, "density_g_per_cm3": 8.17, "volume_Å3_per_atom": 11.38, "magnetic_order": "none", "dimensions_of_bonding": 3, "is_polar": false, "nearest_neighbours_Å": {"Ni–Ni": 2.44, "Ti–Ni": 2.52}, "neighbours": {"Ti1": "12 Ni (6 at 2.53 and 6 at 2.55 Å) [cuboctahedron]", "Ti2": "12 Ni (6 at 2.52 and 6 at 2.53 Å) [anticuboctahedron]", "Ni1": "8 Ni (4 at 2.51 and 4 at 2.53 Å) and 4 Ti (2 at 2.52 and 2 at 2.53 Å) [cuboctahedron]", "Ni2": "8 Ni (2 at 2.44, 4 at 2.51 and 2 at 2.61 Å) and 4 Ti (2 at 2.53 and 2 at 2.55 Å) [anticuboctahedron]"}, "shortest_distances_of_other_pairs_Å": {"Ti–Ti": 3.57}, "lowest_mixture_of_other_formulas": [{"formula": "Ti8Ni21", "space_group": "P-1", "share_of_atoms": 0.707, "formation_energy_eV_per_atom": -0.392, "structure_is_by_analogy": true}, {"formula": "Ti3Ni13", "space_group": "P-6m2", "share_of_atoms": 0.293, "formation_energy_eV_per_atom": -0.307, "structure_is_from": "Alexandria"}], "energy_above_that_mixture_meV_per_atom": -98}, "measured": ["Measured at an unlisted temperature: a = 5.096 Å and c = 8.304 Å (Zeitschrift für Kristallographie 101, 78, 1939; COD 1010452). Cells that old were often given in kX units, and so may be 0.2% too short. The relaxed volume is 2.5% smaller. In the measured cell, the relaxed fractional coordinates put every atom within 0.05 Å of its measured place.", "The measured enthalpy of formation is −0.437 eV per atom, by direct synthesis calorimetry, taken here to be of the form with space group P6_3/mmc (Guo and Kleppa, Journal of Alloys and Compounds, 1998).", "A measured enthalpy of formation is usually for about 298 K, and from the elements in their standard states. It includes zero-point motion and the heat that the compound and its elements take up from 0 K, which a calculated formation energy leaves out.", "Measured: formation enthalpy -140 kJ/mol (D024).", "Measured: formation enthalpy -140.16 kJ/mol (298 K).", "Measured: volume 11.67 Å³/atom (diffraction)."], "structure": {"cell": {"a": 5.053, "c": 8.237}, "sites": [["Ti", "2a", 0, 0, 0], ["Ti", "2c", "1/3", "2/3", 0.25], ["Ni", "6g", 0.5, 0, 0], ["Ni", "6h", 0.8278, 0.6556, 0.25]], "relaxed_in": "r²SCAN", "before_relaxation": {"source": "a measured one from the Crystallography Open Database", "space_group": "P6_3/mmc", "cell": {"a": 5.096, "c": 8.304}, "sites": [["Ti", "2a", 0, 0, 0], ["Ti", "2c", "1/3", "2/3", 0.25], ["Ni", "6g", 0.5, 0, 0], ["Ni", "6h", 0.8334, 0.6668, 0.25]]}}, "notes_on_the_results": {"notes": ["Another structure of this formula, one built by analogy with a form of HfNi₃, in space group R-3m, lies 5 meV per atom above the crystal, which counts as a tie, and has nearly the same volume.", "No lower state came from starting with parallel spins.", "It has no gap, as the valence and conduction bands overlap, by at least 0.58 eV."]}, "run_times": {"relaxation_and_ground_state": ["r²SCAN single point, 5 runs (16 atoms): from 16 s (245 k-points, light settings) to 2.4 min (245 k-points, spin-polarised, light settings) on 4 vCPUs, summing to 5.0 min.", "r²SCAN relaxation (16 atoms, 320 k-points, 5 steps): 46 s on 16 vCPUs (AMD EPYC).", "r²SCAN single point with band energies, 2 runs (16 atoms, 320 k-points): 21 s (bands at 125 k-points) and 51 s (bands at 328 k-points) on 16 vCPUs.", "r²SCAN single point with band energies, 2 runs (16 atoms, 320 k-points): 33 s (bands at 6 k-points) and 42 s (bands at 30 k-points) on 4 vCPUs (Intel Xeon).", "Together these used 57 vCPU-minutes."]}}